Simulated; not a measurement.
{"formula": "ScTaCr4", "space_group": "F-43m", "property": "Bader charges", "method": {"name": "r²SCAN, with Bader's analysis of the density", "program": "our DFT code", "known_error": "In our tests on over 100 crystals, our DFT code's and VASP's mean charges of an element differed by 0.01 e in the median, and by about 0.3 e at most, in perchlorates, where our DFT code's match a calculation with all the electrons."}, "notes": ["A Bader charge is not an oxidation state: in a salt it's usually smaller, and in an alloy it also counts how the atoms share the space.", "Our own script averages the atoms' charges, and gives any maximum of the density on a bond between two like atoms of a non-metal or metalloid to those atoms.", "Electrons between the atoms, as in an electride, count as an atom's unless the density has a maximum there.", "The values leave out spin–orbit coupling.", "The remaining notes are on the crystal's structure and ground state.", "r²SCAN puts the magnetic metals Cr, Fe and Co too low in energy beside many of their compounds, so one that has been made can seem unstable, most of all where that element is among its competing phases."], "structure": {"cell": {"a": 6.96}, "sites": [["Sc", "4a", 0, 0, 0], ["Ta", "4c", 0.25, 0.25, 0.25], ["Cr", "16e", 0.6251, 0.6251, 0.6251]], "relaxed_in": "r²SCAN", "starting_structure": "a calculated one from the Alexandria database"}, "values": {"mean_charges_e": {"Sc": 1.48, "Ta": 0.42, "Cr": -0.47}, "mean_basin_volumes_Å3": {"Sc": 9.9, "Ta": 17.4, "Cr": 14.2}}, "ground_state": {"method": "r²SCAN", "program": "our DFT code", "energy_above_hull_meV_per_atom": 178, "magnetic_order": "none"}, "run_times": {"this_property": ["Our DFT code, r²SCAN single point with Bader charges (6 atoms, 1,024 k-points): 13 s on 4 vCPUs (AMD EPYC)."]}}